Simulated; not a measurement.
{"formula": "La2Y6Mg", "space_group": "Pnnm", "property": "altermagnetism and spin splitting", "method": {"name": "r²SCAN", "program": "dft", "known_error": "Its classing of a given order agreed with a second analysis for all 137 antiferromagnets in our tests, so it is as sure as the calculated order and structure."}, "caution": "The crystal's structure or ground state is in some doubt; see the notes after the results.", "values": {"is_altermagnet": false, "largest_spin_moment_within_a_sphere_μB": 0.24}, "structure": {"cell": {"a": 10.126, "b": 10.468, "c": 5.594}, "sites": [["La", "4g", 0.3038, 0.2622, 0], ["Y", "4g", 0.0223, 0.672, 0], ["Y", "4g", 0.3267, 0.9394, 0], ["Y", "4g", 0.3621, 0.6094, 0], ["Mg", "2a", 0, 0, 0]], "relaxed_in": "r²SCAN", "starting_structure": "a calculated one from the Alexandria database"}, "ground_state": {"method": "r²SCAN", "program": "dft", "energy_above_hull_meV_per_atom": 94, "magnetic_order": "antiferromagnetic", "kind_of_order_is_decided_in_this_method": false}, "notes_on_the_results": {"notes": ["In the calculated order, spins are opposed in all of the La–Y2 pairs at 3.39 Å and in all of the La–Y1 pairs at 3.44 Å. An element's sites are numbered as they come in the structure. The real crystal's pattern can be another.", "It isn't an altermagnet, since a translation takes one spin's atoms to the other's, which makes the two spins' bands the same at every k-point. None of the orders that were searched is one.", "The remaining notes are on the crystal's structure and ground state.", "The magnetic order is undecided, since the lowest states are too close to rank with confidence. DFT often gives a metal weak moments that the real one lacks, so this one's may not be real.", "In its magnetic order, a distortion strains the crystal by up to 1.2% and shifts atoms by up to 0.07 Å, which is averaged out in the structure that is given."]}}